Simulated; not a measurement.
{"fragment": "N", "formula": "N", "face": "C49-TiSi₂(021)", "about": "Part of a network of reactions for the thermal atomic layer deposition of TiSi2 on itself. The slab was cut from the crystal at rev-vdW-DF2's lattice (a = 3.537, b = 13.585, c = 3.572 Å), and is 8.6 Å thick, with its lowest 56% of atoms held and Si outermost. In rev-vdW-DF2 it had the lowest surface energy, by only 0.1%, of 34 endings of 9 low-index faces that aren't polar, each in its smallest cell, at chemical potentials midway between those of the film's equilibria with its two neighbouring solids. In rev-vdW-DF2's tests of this slab with Cl, CO and an adatom, a finer k-mesh than the energies' moved an energy of adsorption by up to 0.010 eV (0.7%), a wider cell (where the site was the same) by 0.01 eV (0.8%), and more held layers by 0.04 eV (3.3%), where the percentages are of those energies' mean size. By rev-vdW-DF2's static energies this ending would take up more Si even at the film's Si-poor limit, so a lone fragment here binds to a face that would probably be partly covered. The solid TiSi2 of a cycle's reactions is the usual form, against which this one's static energy is -0.015 eV an atom in rev-vdW-DF2. The film is taken to be this form of the crystal, though it may grow in another, or be amorphous.", "method": "Plane-wave PAW DFT. rev-vdW-DF2 made the structures and vibrations, from starts that learned potentials proposed, and r²SCAN+rVV10, optB88-vdW and RPBE are single points on those structures. optB88-vdW is close kin to rev-vdW-DF2, so their agreement shows little, and RPBE has no dispersion, so it binds large fragments too weakly. A star marks what is adsorbed. Each fragment is alone in its cell on a clean face, where a film that grows is crowded and rough. Energies are electronic, with no zero-point energy unless they say so. The slab is Ti30Si60, with its lowest 50 atoms held, in a cell of 1.36 nm² by 22.5 Å, with a dipole correction. Its k-mesh is 2×2 shifted for structures and 3×3 for energies, which are extrapolated from a Gaussian smearing of 0.2 eV. Each energy had a search for lower electronic states. rev-vdW-DF2's also tested for a magnet, and the other methods have spin only where it found one. Free molecules and solids were relaxed in rev-vdW-DF2 too, in cells and meshes of their own, and each method has one cutoff for them and the slab. Atoms count as bonded within 1.22 times the sum of their covalent radii plus 0.1 Å, and hollows of different stacking aren't told apart. Wavenumbers are with the slab held still, so by the reduced mass the stretch of a bond to one of its atoms is too low, by up to about half where that atom is much the lighter.", "search": "The learned potential PET-MAD relaxed 32 starts, which were made by docking it at random sites. Another learned potential relaxed 48 more starts. DFT relaxed 2 of the proposed structures.", "known_errors": ["Against 9 binding energies of H, O and small molecules on Ru, Rh and Ir, derived from measurements, the mean absolute error was 0.33 eV (29% of the mean size) in rev-vdW-DF2, 0.49 (43%) in r²SCAN+rVV10, 0.33 (29%) in optB88-vdW and 0.29 (25%) in RPBE. In rev-vdW-DF2, all of them were too strong. RPBE's error is mostly that of NH₃ and two alkanes, which it binds too weakly or not at all. In rev-vdW-DF2, 7 differences between them of over 0.2 eV (0.61 on average) were 25% off, and 100% had the right sign. So rev-vdW-DF2 missed our pass mark (0.2 eV and 25%, with differences under 50% off and 85% right in sign). Trends between faces are barely tested. No measured case had a halogen, a precursor or a large ligand, or was on Mo or a compound.", "A random 75 early fragments were searched again, about three times as hard and from another seed. In rev-vdW-DF2 that found a state over 0.1 eV lower (3% of a mean formation energy) in 6 of them, by at most 0.8 eV. The larger ones among them had had about 50 to 65 starts on PET-MAD, where later ones have 112."], "formation_energy_eV": {"reaction": "NH3(g) → N* + 1.5 H2(g)", "rev-vdW-DF2": -0.51, "r²SCAN+rVV10": -0.44, "optB88-vdW": -0.62, "RPBE": -0.05, "range": "0.57 eV, 141% of their mean size (0.18 eV without RPBE)", "signs": "agree"}, "in_rev-vdW-DF2": {"bonded": "N to 2 Si and 2 Ti", "bonds_to_the_slab_Å": {"N1–Si(s)": [1.73, 1.75], "N1–Ti(s)": [2.24, 2.24]}, "bader_charge_e": -2.1, "work_function_eV": {"clean": 4.95, "with_it": 4.86}, "d_band_centre_of_the_bonded_atoms_when_clean_eV": 1.01, "largest_move_of_a_slab_atom_Å": 0.12, "wavenumbers_cm-1": "249 328 821", "poses_and_their_eV_above_it_on_the_structures_mesh": [["N to 2 Si and 2 Ti", 0.0], ["N to 2 Si and 2 Ti", 0.02]], "structure_Å": "N1 0.00 0.00 0.10; Ti(s) -1.45 0.99 -1.30; Ti(s) 1.18 -1.30 -1.30; Si(s) 1.12 1.29 -0.16; Si(s) -1.15 -1.32 0.11"}, "run_times": ["a search for a fragment's poses with the learned potential PET-MAD (91 atoms): 61 s on 16 vCPUs (Intel Xeon).", "relaxations with a learned potential, and not DFT (91 atoms): 5 s on one shared H100.", "rev-vdW-DF2 relaxation of a slab, 3 runs (90 to 91 atoms): 47 to 108 s each on 16 vCPUs (AMD EPYC, Intel Xeon).", "rev-vdW-DF2 single point on a slab, with a search for lower electronic states, 3 runs (90 to 91 atoms): 19 to 685 s each on 16 vCPUs (AMD EPYC, Intel Xeon).", "r²SCAN+rVV10 single point on a slab, with a search for lower electronic states, 2 runs (90 to 91 atoms): 137 to 239 s each on 16 vCPUs (AMD EPYC, Intel Xeon).", "optB88-vdW single point on a slab, with a search for lower electronic states, 2 runs (90 to 91 atoms): 46 to 164 s each on 16 vCPUs (AMD EPYC, Intel Xeon).", "RPBE single point on a slab, with a search for lower electronic states, 2 runs (90 to 91 atoms): 59 to 155 s each on 16 vCPUs (Intel Xeon).", "rev-vdW-DF2 force constants of an adsorbate by finite differences in the DFT code (91 atoms): 153 s on 16 vCPUs (Intel Xeon)."]}